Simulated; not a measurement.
{"series": "Ions by the loss of Br from SiHₙClBr, in the gas", "what_changes": "the number of H ligands, n", "about": "These values are gathered from the members' own records, and the series may have further members that aren't given here. A pair of members is compared in the methods that have both. The methods disagree on it if two put it in opposite orders, each by more than any stated margin, and it's otherwise too close to tell if one is within that margin. Signs are counted likewise. A percentage is null where the mean size is within the margin. Agreement between methods doesn't show that they're right.", "quantities": [{"quantity": "the threshold at 0 K of dissociative attachment, with the electron on what is lost, in eV", "methods_and_checks": ["A threshold is the least energy that an electron has to bring for the parts at rest, with no barrier or resonance calculated, and a negative one means that the step gives out energy. Single points in PySCF, in a triple-zeta basis with diffuse functions (quadruple zeta for CCSD(T)), on ωB97X-D3(BJ) structures, with a shared spin–orbit shift and, unless the value is vertical, zero-point energy. A member may never have been made. Each ion has the lowest form that any start reached. Other isomers weren't searched for, and may lie lower. Thresholds of attachment aren't checked against measurements."], "members": [{"member": "e⁻ + SiClBr → SiCl + Br⁻", "ωB97M-V": 0.52, "PBE0-D3(BJ)": 0.47, "r²SCAN-D4": 0.45, "B2GP-PLYP-D3(BJ)": 0.46, "CCSD(T)": 0.42}, {"member": "e⁻ + SiHClBr → SiHCl + Br⁻", "ωB97M-V": -0.76, "PBE0-D3(BJ)": -0.4, "r²SCAN-D4": -0.3, "B2GP-PLYP-D3(BJ)": -0.54, "CCSD(T)": -0.68}, {"member": "e⁻ + SiH2ClBr → SiH2Cl + Br⁻", "ωB97M-V": 0.73, "PBE0-D3(BJ)": 0.65, "r²SCAN-D4": 0.58, "B2GP-PLYP-D3(BJ)": 0.7, "CCSD(T)": 0.7}], "agreement": {"margin": 0.05, "all methods": {"on_each_member's_sign": {"agree": 3, "disagree": 0}, "on_each_pair's_order": {"agree": 3, "disagree": 0}}, "PBE0-D3(BJ) against ωB97M-V": {"on_each_member's_sign": {"agree": 3, "disagree": 0}, "on_each_pair's_order": {"agree": 3, "disagree": 0}, "mean_difference": 0.0767, "mean_absolute_difference_as_percent_of_the_mean_size": 24.4, "mean_absolute_difference_in_changes_between_members_as_percent_of_their_mean_size": 29.5}, "r²SCAN-D4 against ωB97M-V": {"on_each_member's_sign": {"agree": 3, "disagree": 0}, "on_each_pair's_order": {"agree": 3, "disagree": 0}, "mean_difference": 0.08, "mean_absolute_difference_as_percent_of_the_mean_size": 33.8, "mean_absolute_difference_in_changes_between_members_as_percent_of_their_mean_size": 40.9}, "B2GP-PLYP-D3(BJ) against ωB97M-V": {"on_each_member's_sign": {"agree": 3, "disagree": 0}, "on_each_pair's_order": {"agree": 3, "disagree": 0}, "mean_difference": 0.0433, "mean_absolute_difference_as_percent_of_the_mean_size": 15.4, "mean_absolute_difference_in_changes_between_members_as_percent_of_their_mean_size": 18.8}, "CCSD(T) against ωB97M-V": {"on_each_member's_sign": {"agree": 3, "disagree": 0}, "on_each_pair's_order": {"agree": 3, "disagree": 0}, "mean_difference": -0.0167, "mean_absolute_difference_as_percent_of_the_mean_size": 10.4, "mean_absolute_difference_in_changes_between_members_as_percent_of_their_mean_size": 12.1}}}, {"quantity": "the threshold at 0 K of dissociative ionisation, in eV", "methods_and_checks": ["A threshold is the least energy that an electron has to bring for the parts at rest, with no barrier or resonance calculated, and a negative one means that the step gives out energy. Single points in PySCF, in a triple-zeta basis with diffuse functions (quadruple zeta for CCSD(T)), on ωB97X-D3(BJ) structures, with a shared spin–orbit shift and, unless the value is vertical, zero-point energy. A member may never have been made. Each ion has the lowest form that any start reached. Other isomers weren't searched for, and may lie lower. The check that follows covers only the members that are marked as within it. On 16 measured thresholds of dissociative ionisation (of halomethanes, three hydrides and three carbonyls), ωB97M-V is off by a mean of 0.25 eV (2.1%), which passes the limit of 3% that was set beforehand, as do its trends."], "members": [{"member": "e⁻ + SiClBr → SiCl⁺ + Br + 2 e⁻", "ωB97M-V": 10.87, "PBE0-D3(BJ)": 11.18, "r²SCAN-D4": 11.26, "B2GP-PLYP-D3(BJ)": 10.97, "CCSD(T)": 10.98}, {"member": "e⁻ + SiHClBr → SiHCl⁺ + Br + 2 e⁻", "ωB97M-V": 11.61, "PBE0-D3(BJ)": 11.86, "r²SCAN-D4": 11.91, "B2GP-PLYP-D3(BJ)": 11.7, "CCSD(T)": 11.75}, {"member": "e⁻ + SiH2ClBr → SiH2Cl⁺ + Br + 2 e⁻", "ωB97M-V": 11.72, "PBE0-D3(BJ)": 11.89, "r²SCAN-D4": 11.94, "B2GP-PLYP-D3(BJ)": 11.75, "CCSD(T)": 11.81}], "agreement": {"margin": 0.05, "all methods": {"on_each_member's_sign": {"agree": 3, "disagree": 0}, "on_each_pair's_order": {"agree": 2, "disagree": 0, "too_close_to_tell": 1}}, "PBE0-D3(BJ) against ωB97M-V": {"on_each_member's_sign": {"agree": 3, "disagree": 0}, "on_each_pair's_order": {"agree": 2, "disagree": 0, "too_close_to_tell": 1}, "mean_difference": 0.243, "mean_absolute_difference_as_percent_of_the_mean_size": 2.1, "mean_absolute_difference_in_changes_between_members_as_percent_of_their_mean_size": 16.5}, "r²SCAN-D4 against ωB97M-V": {"on_each_member's_sign": {"agree": 3, "disagree": 0}, "on_each_pair's_order": {"agree": 2, "disagree": 0, "too_close_to_tell": 1}, "mean_difference": 0.303, "mean_absolute_difference_as_percent_of_the_mean_size": 2.7, "mean_absolute_difference_in_changes_between_members_as_percent_of_their_mean_size": 20.0}, "B2GP-PLYP-D3(BJ) against ωB97M-V": {"on_each_member's_sign": {"agree": 3, "disagree": 0}, "on_each_pair's_order": {"agree": 2, "disagree": 0, "too_close_to_tell": 1}, "mean_difference": 0.0733, "mean_absolute_difference_as_percent_of_the_mean_size": 0.6, "mean_absolute_difference_in_changes_between_members_as_percent_of_their_mean_size": 8.2}, "CCSD(T) against ωB97M-V": {"on_each_member's_sign": {"agree": 3, "disagree": 0}, "on_each_pair's_order": {"agree": 3, "disagree": 0}, "mean_difference": 0.113, "mean_absolute_difference_as_percent_of_the_mean_size": 1.0, "mean_absolute_difference_in_changes_between_members_as_percent_of_their_mean_size": 5.9}}}, {"quantity": "the threshold at 0 K of dissociative attachment, with the electron on what remains, in eV", "methods_and_checks": ["A threshold is the least energy that an electron has to bring for the parts at rest, with no barrier or resonance calculated, and a negative one means that the step gives out energy. Single points in PySCF, in a triple-zeta basis with diffuse functions (quadruple zeta for CCSD(T)), on ωB97X-D3(BJ) structures, with a shared spin–orbit shift and, unless the value is vertical, zero-point energy. A member may never have been made. Each ion has the lowest form that any start reached. Other isomers weren't searched for, and may lie lower. Thresholds of attachment aren't checked against measurements."], "members": [{"member": "e⁻ + SiClBr → SiCl⁻ + Br", "ωB97M-V": 2.64, "PBE0-D3(BJ)": 2.43, "r²SCAN-D4": 2.41, "B2GP-PLYP-D3(BJ)": 2.53, "CCSD(T)": 2.46}, {"member": "e⁻ + SiHClBr → SiHCl⁻ + Br", "ωB97M-V": 1.43, "PBE0-D3(BJ)": 1.58, "r²SCAN-D4": 1.65, "B2GP-PLYP-D3(BJ)": 1.57, "CCSD(T)": 1.45}, {"member": "e⁻ + SiH2ClBr → SiH2Cl⁻ + Br", "ωB97M-V": 2.04, "PBE0-D3(BJ)": 2.16, "r²SCAN-D4": 2.22, "B2GP-PLYP-D3(BJ)": 2.19, "CCSD(T)": 2.11}], "agreement": {"margin": 0.05, "all methods": {"on_each_member's_sign": {"agree": 3, "disagree": 0}, "on_each_pair's_order": {"agree": 3, "disagree": 0}}, "PBE0-D3(BJ) against ωB97M-V": {"on_each_member's_sign": {"agree": 3, "disagree": 0}, "on_each_pair's_order": {"agree": 3, "disagree": 0}, "mean_difference": 0.02, "mean_absolute_difference_as_percent_of_the_mean_size": 7.9, "mean_absolute_difference_in_changes_between_members_as_percent_of_their_mean_size": 29.8}, "r²SCAN-D4 against ωB97M-V": {"on_each_member's_sign": {"agree": 3, "disagree": 0}, "on_each_pair's_order": {"agree": 3, "disagree": 0}, "mean_difference": 0.0567, "mean_absolute_difference_as_percent_of_the_mean_size": 10.3, "mean_absolute_difference_in_changes_between_members_as_percent_of_their_mean_size": 37.2}, "B2GP-PLYP-D3(BJ) against ωB97M-V": {"on_each_member's_sign": {"agree": 3, "disagree": 0}, "on_each_pair's_order": {"agree": 3, "disagree": 0}, "mean_difference": 0.06, "mean_absolute_difference_as_percent_of_the_mean_size": 6.5, "mean_absolute_difference_in_changes_between_members_as_percent_of_their_mean_size": 21.5}, "CCSD(T) against ωB97M-V": {"on_each_member's_sign": {"agree": 3, "disagree": 0}, "on_each_pair's_order": {"agree": 3, "disagree": 0}, "mean_difference": -0.03, "mean_absolute_difference_as_percent_of_the_mean_size": 4.4, "mean_absolute_difference_in_changes_between_members_as_percent_of_their_mean_size": 20.7}}}]}